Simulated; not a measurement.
{"formula": "ScNbRh6", "space_group": "P-6m2", "property": "plasma frequency and Fermi velocity", "method": {"name": "r²SCAN", "program": "The DFT code and BoltzTraP2 26.3.1", "known_error": "In our tests on 28 metals, its plasma frequencies missed the measured ones by 13% in the median and were mostly too high, most of all in the magnets Fe and FeSn, at 1.7 and 2.6 times the measured."}, "notes": ["BoltzTraP2 interpolated the bands from 2268 irreducible k-points. The sums over the Fermi surface are at 300 K, without spin–orbit coupling. The plasma frequency is Drude's, unscreened. All electrons are taken to have one mean free path λ, which isn't calculated. Correlations that make electrons heavier are left out."], "values": {"plasma_frequency_eV": 4.95, "rms_fermi_velocity_1e5_m_per_s": 4.59, "resistivity_times_mean_free_path_1e-16_ohm_m2": 10.0, "lowest_plasma_frequency_eV": 4.93, "highest_plasma_frequency_eV": 4.99, "resistivity_times_mean_free_path_along_best_axis_1e-16_ohm_m2": 9.51, "resistivity_times_mean_free_path_along_worst_axis_1e-16_ohm_m2": 10.3}, "structure": {"cell": {"a": 5.546, "c": 4.401}, "sites": [["Sc", "1a", 0, 0, 0], ["Nb", "1d", "1/3", "2/3", 0.5], ["Rh", "3j", 0.5014, 0.4986, 0], ["Rh", "3k", 0.83, 0.17, 0.5]], "relaxed_in": "r²SCAN", "starting_structure": "a calculated one from the Alexandria database"}, "ground_state": {"method": "r²SCAN", "program": "dft", "energy_above_hull_meV_per_atom": 30, "magnetic_order": "none"}, "notes_on_the_results": {"notes": ["The plasma frequency is 4.93 eV in the ab plane and 4.99 along c, with a root mean square of 4.95. On their own k-mesh, these sums have 0.65 states per eV and atom at the Fermi level.", "The resistivity times λ is 10.3 × 10⁻¹⁶ Ω m² in the ab plane and 9.51 along c, with a harmonic mean of 10.0.", "The remaining notes are on the crystal's structure and ground state.", "The crystal lies 30 meV per atom above another structure of this formula, one built by analogy with a form of ScRh₆Ir, in space group Fm-3m."]}, "run_times": {"this_property": ["r²SCAN single point with band energies, 2 runs (8 atoms, 441 k-points): 42 s (bands at 72 k-points) and 63 s (bands at 152 k-points) on 4 vCPUs (Intel Xeon).", "r²SCAN single point with band energies, 8 runs (8 atoms, 441 k-points): from 8 s (bands at 363 k-points) to 34 s (bands at 976 k-points) on 16 vCPUs, summing to 2.5 min.", "BoltzTraP2, band interpolation and Boltzmann transport, 5 runs (8 atoms, 8 bands): from 6 s (72 irreducible k-points) to 62 s (2,268 irreducible k-points) on 4 vCPUs (AMD EPYC), summing to 1.8 min.", "Together these used 54 vCPU-minutes."]}}